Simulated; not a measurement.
{"formula": "Ba3Bi2", "space_group": "P-3m1", "property": "relaxed structure and formation energy", "method": {"name": "r²SCAN+rVV10", "program": "our DFT code"}, "notes": ["A learned potential took the relaxation's first steps, and DFT finished it. No distortion of lower symmetry was looked for, except any that an order of spins or orbitals brings, so the crystal may be unstable against one.", "The values with spin–orbit coupling rest on a further run, with no atom moved. All the others leave it out. In our tests on six compounds, our DFT code and VASP differed by 0.01 eV per atom on average in the coupling's effect on the formation energy.", "The hull is built from a list of measured and predicted phases of these elements, in the same method. Most of those were relaxed by a learned potential and then loosely by DFT, which in a few left the potential's cell as it was.", "Without spin–orbit coupling, which lowers free atoms of Tl, Pb, Bi and Po, the cohesive energy is too high.", "A label such as Ba1 counts that element's sites, in the structure's order.", "The formation energy is relative to bcc Ba and rhombohedral Bi.", "Its two gaps alone don't show whether spin–orbit coupling has inverted the bands.", "Without spin–orbit coupling, the gap in r²SCAN+rVV10 of a compound of Pb, Bi or Po can be far wider than the real one, as it is in PbTe and Bi₂Te₃.", "With spin–orbit coupling a gap in r²SCAN+rVV10 is usually too narrow, unless the bands are inverted, so it needn't be nearer the real one than the gap without."], "caution": "Some of these results are doubtful; see the notes after them.", "structure": {"cell": {"a": 5.972, "c": 7.439}, "sites": [["Ba", "1a", 0, 0, 0], ["Ba", "2d", "1/3", "2/3", 0.304], ["Bi", "2d", "1/3", "2/3", 0.7882]], "relaxed_in": "r²SCAN+rVV10", "before_relaxation": {"source": "a calculated one from the Open Quantum Materials Database", "space_group": "P-3m1", "cell": {"a": 5.975, "c": 7.628}, "sites": [["Ba", "1a", 0, 0, 0], ["Ba", "2d", "1/3", "2/3", 0.3118], ["Bi", "2d", "1/3", "2/3", 0.7924]]}}, "values": {"formation_energy_eV_per_atom": -1.155, "energy_above_hull_meV_per_atom": 21, "cohesive_energy_eV_per_atom": 3.51, "band_gap_eV": 0.39, "gap_is_direct": false, "least_direct_gap_eV": 0.75, "density_g_per_cm3": 6.0, "volume_Å3_per_atom": 45.95, "magnetic_order": "none", "formation_energy_with_spin_orbit_eV_per_atom": -1.141, "band_gap_with_spin_orbit_eV": 0.22, "least_direct_gap_with_spin_orbit_eV": 0.52, "dimensions_of_bonding": 3, "is_polar": false, "nearest_neighbours_Å": {"Ba–Bi": 3.52}, "neighbours": {"Ba1": "6 Bi at 3.79 Å and 6 Ba at 4.12 Å", "Ba2": "5 Bi (3 at 3.52, 1 at 3.60 and 1 at 3.84 Å) and 6 Ba (3 at 4.12 and 3 at 4.52 Å)", "Bi": "8 Ba at 3.52 to 3.84 Å [cube]"}, "lowest_mixture_of_other_formulas": [{"formula": "Ba5Bi3", "space_group": "P6_3/mcm", "share_of_atoms": 0.533, "formation_energy_eV_per_atom": -1.155, "structure_is_from": "the Materials Project"}, {"formula": "Ba4Bi3", "space_group": "Pbam", "share_of_atoms": 0.467, "formation_energy_eV_per_atom": -1.189, "structure_is_by_analogy": true}], "energy_above_that_mixture_meV_per_atom": 15}, "notes_on_the_results": {"notes": ["With a gap as narrow as this crystal's, r²SCAN+rVV10 can put the wrong valley lowest, as it does in Ge.", "The crystal lies 21 meV per atom above another structure of this formula, one built by analogy with a form of Ba₃P₂, in space group I-42d. That structure has a formation energy of −1.177 eV per atom and 45.2 Å³ per atom, and is listed with 40 atoms in its primitive cell. On its own mesh of k-points, that structure's gap is 0.1 eV in r²SCAN+rVV10 (a full calculation, which looks between those k-points, may find it up to 1 eV narrower, or closed).", "The Ba₄Bi₃ in the mixture lies 22 meV per atom below a measured form, which is in space group I-43d (COD 4344123).", "The relaxed crystal is itself among the listed phases, one built by analogy with a form of Mg₃Bi₂.", "No moments survive from a start with parallel spins.", "The band gap is indirect, from Γ to K. The least direct gap lies at K."], "on_the_method": {"known_error": "On compounds with a large volume per atom in our tests, it missed measured formation enthalpies by 0.06 eV per atom and volumes by 1.7% on average. Its competing phases and elements may have used any of our builds. Put on one zero, their energies agreed within 0.13 meV per atom in nine of ten, but about one magnetic run in fifty ended in another state."}}, "run_times": {"relaxation_and_ground_state": ["The learned potential PET-MAD, first guess at the structure, which DFT may not use (5 atoms): 13 s on 4 vCPUs (AMD EPYC).", "Our DFT code, r²SCAN+rVV10 single point, 2 runs (5 atoms): 6 s (72 k-points) and 7 s (36 k-points, spin-polarised) on 4 vCPUs (AMD EPYC).", "Our DFT code, r²SCAN+rVV10 relaxation (5 atoms, 100 k-points, 6 steps): 11 s on 4 vCPUs (AMD EPYC).", "Our DFT code, r²SCAN+rVV10 relaxation (5 atoms, 240 k-points, 2 steps): 6 s on 16 vCPUs (AMD EPYC).", "Our DFT code, r²SCAN+rVV10 single point with band energies, 2 runs (5 atoms, 135 k-points): 6 s (bands at 6 k-points) and 15 s (bands at 75 k-points) on 4 vCPUs (AMD EPYC).", "Our DFT code, r²SCAN+rVV10+SOC single point with band energies, 2 runs (5 atoms, 72 k-points): 6 s (bands at 9 k-points) and 7 s (with a search for the band edges over many further k-points) on 16 vCPUs (AMD EPYC).", "Together these used 8.9 vCPU-minutes."]}}